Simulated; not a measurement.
{"formula": "ZrIn5", "space_group": "P4/mmm", "property": "plasma frequency and Fermi velocity", "method": {"name": "r²SCAN", "program": "The DFT code and BoltzTraP2 26.3.1", "known_error": "In our tests on 28 metals, its plasma frequencies missed the measured ones by 13% in the median and were mostly too high, most of all in the magnets Fe and FeSn, at 1.7 and 2.6 times the measured."}, "notes": ["BoltzTraP2 interpolated the bands from 840 irreducible k-points. The sums over the Fermi surface are at 300 K, without spin–orbit coupling. The plasma frequency is Drude's, unscreened. All electrons are taken to have one mean free path λ, which isn't calculated. Correlations that make electrons heavier are left out."], "structure": {"cell": {"a": 3.182, "c": 14.799}, "sites": [["Zr", "1a", 0, 0, 0], ["In", "1d", 0.5, 0.5, 0.5], ["In", "2g", 0, 0, 0.3163], ["In", "2h", 0.5, 0.5, 0.1465]], "relaxed_in": "r²SCAN", "starting_structure": "a calculated one from the Alexandria database"}, "values": {"plasma_frequency_eV": 5.39, "rms_fermi_velocity_1e5_m_per_s": 7.58, "resistivity_times_mean_free_path_1e-16_ohm_m2": 13.5, "lowest_plasma_frequency_eV": 4.81, "highest_plasma_frequency_eV": 5.66, "resistivity_times_mean_free_path_along_best_axis_1e-16_ohm_m2": 12.5, "resistivity_times_mean_free_path_along_worst_axis_1e-16_ohm_m2": 16.0}, "ground_state": {"method": "r²SCAN", "program": "dft", "energy_above_hull_meV_per_atom": 154, "magnetic_order": "none"}, "notes_on_the_results": {"notes": ["The plasma frequency is 5.66 eV in the ab plane and 4.81 along c, with a root mean square of 5.39. On their own k-mesh, these sums have 0.48 states per eV and atom at the Fermi level.", "The resistivity times λ is 12.5 × 10⁻¹⁶ Ω m² in the ab plane and 16.0 along c, with a harmonic mean of 13.5."]}, "run_times": {"this_property": ["r²SCAN single point with band energies, 2 runs (6 atoms, 288 k-points): 11 s (bands at 63 k-points) and 21 s (bands at 144 k-points) on 4 vCPUs (Intel Xeon).", "r²SCAN single point with band energies, 5 runs (6 atoms, 288 k-points): from 5 s (bands at 363 k-points) to 11 s (bands at 320 k-points) on 16 vCPUs, summing to 39 s.", "BoltzTraP2, band interpolation and Boltzmann transport, 4 runs (6 atoms): from 10 s (8 bands, 144 irreducible k-points) to 27 s (8 bands, 840 irreducible k-points) on 4 vCPUs (AMD EPYC), summing to 60 s.", "Together these used 17 vCPU-minutes."]}}